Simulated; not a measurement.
{"formula": "Fr2TlScF6", "space_group": "Fm-3m", "property": "band gap under pressure", "method": {"name": "r²SCAN, from cells of slightly less and more volume with the shape and atoms relaxed, at 0 K", "program": "dft", "known_error": "In our tests of r²SCAN on nine mostly stiff crystals without moments, the gap's dE/d ln V was on average 1.0 eV from the measured one and its dE/dP 7 meV per GPa, though a soft crystal's error per GPa can be many times that."}, "notes": ["The slopes leave out spin–orbit coupling, which can change them.", "The remaining notes are on the crystal's structure and ground state.", "Nearly all the compounds of Fr from which the hull is built are copies of like elements' compounds, so a missing competing phase is likelier than usual.", "The gap of a halide in r²SCAN is typically 25 to 35% too narrow, by our tests.", "With spin–orbit coupling a gap in r²SCAN is usually too narrow, so it needn't be nearer the real one than the gap without."], "caution": "Some of these results are doubtful; see the notes after them.", "structure": {"cell": {"a": 9.441}, "sites": [["Fr", "8c", 0.25, 0.25, 0.25], ["Tl", "4a", 0, 0, 0], ["Sc", "4b", 0.5, 0.5, 0.5], ["F", "24e", 0.2858, 0, 0]], "relaxed_in": "r²SCAN", "starting_structure": "a guess, made by putting other elements into another crystal's structure, with its cell estimated from like compounds, by learned potentials and a fit to DFT's volumes"}, "values": {"gap_slope_with_pressure_meV_per_GPa": -54.0, "gap_slope_with_log_volume_eV": 2.06, "least_direct_gap_slope_with_log_volume_eV": null, "hydrostatic_bulk_modulus_GPa": 38.1}, "ground_state": {"method": "r²SCAN", "program": "dft", "energy_above_hull_meV_per_atom": 0, "band_gap_eV": 5.56, "band_gap_with_spin_orbit_eV": 5.21, "magnetic_order": "none"}, "notes_on_the_results": {"notes": ["With 2% less and more volume (steps of 0.02 in ln V), and the shape and atoms relaxed, the pressure changes by +0.80 and −0.72 GPa, which is a bulk modulus of 38.1 GPa.", "The r²SCAN gap changes by −43 meV when squeezed and by +39 meV when stretched, so dE/d ln V is 2.06 eV and dE/dP is −54.0 meV per GPa.", "The least direct gap changes by −47 meV when squeezed and by +36 meV when stretched. Those make no single slope. The squeezed side alone gives a dE/d ln V of 2.34 eV and the stretched side 1.80, and neither counts as a result."]}, "run_times": {"this_property": ["r²SCAN relaxation in a fixed cell, 3 runs (10 atoms, 6×6×6 k-mesh): from 18 s (1 step) to 36 s (3 steps) on 4 vCPUs (Intel Xeon), summing to 88 s.", "r²SCAN single point with band energies, 3 runs (10 atoms, 4×4×4 k-mesh, bands at 24 k-points): 14 to 16 s each on 4 vCPUs (Intel Xeon), summing to 44 s.", "Together these used 8.8 vCPU-minutes."]}}